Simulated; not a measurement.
{"formula": "Ba6BiTe2I3", "space_group": "C2/m", "property": "Bader charges", "method": {"name": "r²SCAN+rVV10, with Bader's analysis of the density", "program": "our DFT code", "known_error": "In our tests on over 100 crystals, our DFT code's and VASP's mean charges of an element differed by 0.01 e in the median, and by about 0.3 e at most, in perchlorates, where our DFT code's match a calculation with all the electrons."}, "notes": ["A Bader charge is not an oxidation state: in a salt it's usually smaller, and in an alloy it also counts how the atoms share the space.", "Our own script averages the atoms' charges, and gives any maximum of the density on a bond between two like atoms of a non-metal or metalloid to those atoms.", "Electrons between the atoms, as in an electride, count as an atom's unless the density has a maximum there.", "The values leave out spin–orbit coupling."], "structure": {"cell": {"a": 8.648, "b": 14.976, "c": 8.533, "beta": 109.78}, "sites": [["Ba", "4i", 0.254, 0, 0.7668], ["Ba", "8j", 0.2432, 0.1659, 0.2321], ["Bi", "2a", 0, 0, 0], ["Te", "4g", 0, 0.3334, 0], ["I", "2d", 0, 0.5, 0.5], ["I", "4h", 0, 0.1674, 0.5]], "relaxed_in": "r²SCAN+rVV10", "starting_structure": "a calculated one from the Alexandria database"}, "values": {"mean_charges_e": {"Ba": 1.29, "Bi": -1.87, "Te": -1.52, "I": -0.94}, "mean_basin_volumes_Å3": {"Ba": 31.2, "Bi": 60.3, "Te": 55.1, "I": 54.1}}, "ground_state": {"method": "r²SCAN+rVV10", "program": "our DFT code", "energy_above_hull_meV_per_atom": 0, "magnetic_order": "none"}, "run_times": {"this_property": ["Our DFT code, r²SCAN+rVV10 single point with Bader charges (12 atoms, 192 k-points): 36 s on 16 vCPUs (Intel Xeon)."]}}